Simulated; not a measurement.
{"formula": "MgMoO4·H2O", "space_group": "P-1", "property": "point defect", "of": {"defect": "interstitial Mo"}, "method": {"name": "r²SCAN supercell at one k-point, searched from several starting structures in PBEsol, corrected for its size, and set against HSE06's band edges", "program": "VASP 6.6.1, with our DFT code for the band edges and the permittivity, and pydefect 0.10.1 for the correction"}, "notes": ["Charges from +6 to 0 were calculated, in a supercell of 90 atoms whose images lie 9.8 Å apart. There, at one mean-value k-point, away from Γ, VASP relaxed 16 defect structures with PBEsol, and then, with r²SCAN, the best at each charge that the defect held. A relaxation stops, often at its first step in the second functional, once it is predicted to gain under 4 meV more in the first or 8 meV in the second, and that gain is counted. One that runs out of steps may have up to 50 meV left. The size correction (after Kumagai and Oba) uses a static permittivity of 5.4 to 7.4 by axis.", "Each charge's spin was chosen at a k-point that splits degenerate levels, and in PBEsol unless another came close there, so a higher one may be the true one. Only its likeliest places were calculated, so a lower one may have been missed. Only the nearest neighbours are listed, so longer bonds may be left out.", "The remaining notes are on the crystal's structure and ground state.", "In a wide-gap oxide of Ti, V, Nb, Ta, Mo or W, the gap in r²SCAN is typically 0 to 15% below the measured edge of absorption, by our tests."], "caution": "Some of these results are doubtful; see the notes after them.", "structure": {"cell": {"a": 5.656, "b": 5.832, "c": 6.889, "alpha": 100.8, "beta": 95.12, "gamma": 106.34}, "sites": [["Mg", "2i", 0.1405, 0.2092, 0.1937], ["Mo", "2i", 0.2449, 0.3787, 0.7489], ["O", "2i", 0.1202, 0.1386, 0.8758], ["O", "2i", 0.1428, 0.2687, 0.4944], ["O", "2i", 0.1425, 0.6342, 0.8303], ["O", "2i", 0.4085, 0.0295, 0.2173], ["O", "2i", 0.4243, 0.5292, 0.2066], ["H", "2i", 0.3691, 0.8525, 0.1895], ["H", "2i", 0.424, 0.9057, 0.8126]], "relaxed_in": "r²SCAN", "starting_structure": "a measured one from the Crystallography Open Database"}, "values": {"stable_charges": null, "transition_levels": null, "formation_energy_with_fermi_level_at_valence_band_top_eV": null, "formation_energy_with_fermi_level_in_mid_gap_eV": null}, "ground_state": {"method": "r²SCAN", "program": "our DFT code", "energy_above_hull_meV_per_atom": 0, "magnetic_order": "none"}, "notes_on_the_results": {"notes": ["The band edges are HSE06's, by our DFT code, 5.7 eV apart. Aligned by the mean electrostatic potential, HSE06's valence-band top lies 0.74 eV below r²SCAN's, and its conduction-band bottom 0.38 eV above r²SCAN's, whose gap is 4.57 eV with the supercell's settings. Unless it is said below, a deep level stays put while those edges move, so its depth changes by that edge's shift.", "The defect's levels aren't settled, since at a charge of +6, +5 and +4 the whole cell rearranged. Started from the same rearrangement, the perfect supercell gains nothing that matters in PBEsol, so the rearrangement is the defect's own, and reaches too far for this cell.", "The study goes on without counting those runs of the defect, so none of the numbers below is settled. That leaves no calculated state at a charge of +6 and +5, though one there may be stable. It may lie far lower, so any formation energy below may be far too high, and any charge beyond those that were calculated is a guess. As the Fermi level rises through the gap, the defect's charge goes from +4 to +3, then +2, then +1, then 0. (+4/+3) lies 1.10 eV above the valence-band top and 4.59 eV below the conduction-band bottom. (+3/+2) lies 2.01 eV above the valence-band top and 3.68 eV below the conduction-band bottom. (+2/+1) lies 3.77 eV above the valence-band top and 1.92 eV below the conduction-band bottom. (+1/0) lies 4.72 eV above the valence-band top and 0.97 eV below the conduction-band bottom.", "At a charge of +4, it has 6 O at 1.87 to 2.27 Å, and one H atom has moved 1.2 Å towards it. At a charge of +3, with one unpaired electron and 58% of the atoms' spin on one Mo, it has 6 O at 1.94 to 2.23 Å, and one H atom has moved 1.2 Å towards it. At a charge of +2, with two unpaired electrons and 81% of the atoms' spin on one Mo, it has 6 O at 2.05 to 2.22 Å, and 3 H atoms have moved 1.0 to 1.3 Å off their sites. At a charge of +1, with one unpaired electron and 76% of the atoms' spin on one Mo, it has 6 O at 2.02 to 2.31 Å, and one H atom has moved 2.2 Å off its site. At a charge of 0, it has 6 O at 2.06 to 2.32 Å and 1 Mo at 2.41 Å, and one H atom has moved 2.0 Å towards it.", "Formation energy, not settled: 4.79 eV with the Fermi level in mid-gap (−4.02 eV at the valence-band top and 7.58 eV at the conduction-band bottom), under the conditions of growth that favour the defect most, with a chemical potential, counted from the element at 0 K, of −2.93 eV for Mo, in equilibrium with H₂ gas at 1000 K and 1 bar, solid MgMoO₄ from the Materials Project and solid Mo₄O₁₁ from OQMD. Under the conditions that favour it least, it costs 2.56 eV more. Where the energy is below zero, the defect would form until it had moved the Fermi level.", "At a charge of +3 the defect can capture an electron from the conduction-band bottom, which frees 3.68 eV. Its luminescence isn't settled, since its levels aren't, so these numbers are only for information. The atoms then rearrange, by 52.8 amu^½ Å in mass-weighted distance, and give 0.92 eV to phonons, so the emission peaks at 2.76 eV. Of that relaxation, 0.19 eV is the correction for the cell's size, mostly for the ions' polarisation beyond it. The motion and its forces are only those within the cell. An atom moves by 1.5 Å or more, so that distance is too long if a like site lies nearer. By the forces that set off that motion, the phonons' mean energy is 55 meV, and so the Huang–Rhys factor is 17. That makes the band 0.53 eV wide at half its height in the cold, and 0.60 eV at 300 K. The two states' parabolas cross 2.1 eV up, which is the classical barrier to capture without light. Any error in HSE06's gap passes into these energies.", "At a charge of +6, +5 and +4 at least one starting structure didn't settle, or rearranged the whole cell, and is left out. Where Mo has a partly filled d or f shell, its levels are less sure, since r²SCAN misplaces such a shell. No run was made at a negative charge, since the search stops where PBEsol shows no level of the defect's own for more electrons, so such a state isn't ruled out.", "These further numbers aren't settled. States at a charge of +6, +5 and +4 aren't counted, since the whole cell rearranged. If they are counted, then by r²SCAN's own states, at +6, +5, +4, +3, +2, +1 and 0, (+6/+4) lies 0.64 eV above the valence-band top, (+4/+2) lies 2.06 eV above the valence-band top and the uncounted state at a charge of +5 misses being stable by 0.39 eV."], "on_the_method": {"known_error": "This sort of defect wasn't checked systematically, but donors' levels deeper than 0.1 eV were 0.4 eV from measured ones on average, and anion vacancies' 0.6 eV; formation energies were 0.5 eV off for Schottky and Frenkel pairs, nearly all in halides, and a like calculation of neutral oxygen vacancies was 0.8 eV off."}}, "run_times": {"this_property": ["Our DFT code, r²SCAN single point (18 atoms, 48 k-points): 9 s on 4 vCPUs (AMD EPYC).", "Our DFT code, HSE06 single point with band energies (18 atoms, 30 k-points, bands at 4 k-points): 66 s on 16 vCPUs (AMD EPYC).", "Our DFT code, r²SCAN single point with band energies (18 atoms, 100 k-points, bands at 4 k-points): 9 s on 16 vCPUs (AMD EPYC).", "Our DFT code, r²SCAN DFPT Γ-point phonons, permittivity and Born charges with their ground state (18 atoms, 48 k-points, further k-points of its own for the field's response): 34 s on 16 vCPUs (AMD EPYC).", "pydefect, finite-size charge corrections, 27 runs: 2 to 4 s each on 4 vCPUs, summing to 68 s.", "Its runs, timed or not, include those on the perfect crystal, and any on an element, but not those behind its hull of competing phases."]}}